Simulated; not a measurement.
{"formula": "Ag7Zn2InSb2", "space_group": "Cmmm", "property": "optical response and colour of a metal", "method": {"name": "r²SCAN", "program": "dft", "known_error": "In our tests on 21 metals, its reflectance near 633 nm missed the measured one by 4 percentage points in the median, but by 19 to 28 in copper, TiN and AuAl₂, and in an earlier test by 38 in VN."}, "notes": ["The spectrum is that of independent particles, without local fields or spin–orbit coupling. The free electrons' damping isn't calculated, but taken as 0.1 eV. The transitions between bands are smeared by 0.1 eV, and their lifetimes, which would smooth peaks and dips, are left out.", "A reflectance is a flat surface's at normal incidence, and the colour is that of its mirror reflection in daylight. They and ε are means over polarisations. The film is free-standing and has that mean ε, and the sunlight is AM1.5G. The sphere is far smaller than the wavelength, and a value for a range is a mean over photon energy. The dip is the lowest clear local minimum from 390 to 750 nm, and its place is only rough.", "r²SCAN puts the filled d bands of Ag too high, so any transitions from them begin too low, in a true metal by some tenths of an eV.", "The lowest plasmon is taken as the first energy at which ε₁ rises through zero with an ε₂ under 2, or under 5 if that zero is sharp. The strongest peak of energy loss can lie far higher. Over 8 eV ε₁ often grazes zero, so the plasmon can be many eV wide, and another zero could have counted. Its energy hasn't been tested against measurement."], "structure": {"cell": {"a": 5.874, "b": 5.971, "c": 13.129}, "sites": [["Ag", "2a", 0, 0, 0], ["Ag", "4h", 0.2337, 0, 0.5], ["Ag", "8m", 0.25, 0.25, 0.161], ["Zn", "4k", 0, 0, 0.3181], ["In", "2b", 0.5, 0, 0], ["Sb", "4l", 0, 0.5, 0.3204]], "relaxed_in": "r²SCAN", "starting_structure": "a calculated one from the Alexandria database"}, "values": {"unscreened_plasma_energy_of_free_electrons_eV": 5.1, "least_unscreened_plasma_energy_over_polarisations_eV": 4.42, "polarisation_of_plasmon_and_onset": "along a", "lowest_plasmon_eV": 10.46, "interband_onset_eV": null, "reflectance_percent": {"450 nm": 68, "550 nm": 65, "633 nm": 65, "650 nm": 65}, "permittivity_at_633_nm": {"ε1": -9.6, "ε2": 21}, "dip_in_reflectance": {"wavelength_nm": 530, "reflectance_percent": 64}, "interband_ε2": {"0.5 eV": 115, "0.75 eV": 77, "1 eV": 43, "1.25 eV": 36, "1.5 eV": 29, "2 eV": 21, "3 eV": 10, "5 eV": 4.5}, "plasmonic_quality_−ε1/ε2_at_633_nm": 0.45, "colour_CIELAB": {"L*": 84, "a*": 2, "b*": -2, "C*": 3}, "sunlight_absorbed_by_an_opaque_piece_percent": 29, "daylight_through_a_10_nm_film_percent": 20, "width_of_hyperbolic_range_eV": 0.0, "absorption_of_a_small_sphere_in_water_um2_per_um3": {"400 to 700 nm": 14, "700 to 1350 nm": 3.5}, "mean_interband_ε2_from_800_to_2500_nm": 55}, "ground_state": {"method": "r²SCAN", "program": "dft", "energy_above_hull_meV_per_atom": 119, "magnetic_order": "none"}, "notes_on_the_results": {"notes": ["The free electrons' plasma energy is 5.10 eV (5.8 along a, 5.0 along b and 4.4 along c). The plasmon is given for light polarised along a, where the crystal conducts best. With the transitions between bands, the lowest plasmon lies at 10.46 eV, where that polarisation's ε₁ rises through zero and ε₂, with the free electrons' part, is 1.4.", "For light polarised along a, the ε₂ of the transitions between bands is already over 1 at 0.3 eV, the lowest energy that is looked at, so no onset is given. A clear window, in which it stays under 1 just above the plasmon, is looked for only where the plasmon lies under 5 eV.", "At 633 nm, depending on the polarisation, it reflects 69% along a, 62% along b and 63% along c, a contrast of 7 points.", "The absorption of a small sphere of it in water has no strong, clear peak between 0.5 and 5 eV, but rises to 113 μm² per μm³ by 5 eV. The sphere's plasmon needs ε₁ near −3.5 and a small ε₂."]}, "run_times": {"this_property": ["r²SCAN single point with independent-particle optics (12 atoms, 256 k-points, 128-point k-mesh for the optics, 169 bands, k·p interpolation between the k-points): 98 s on 4 vCPUs (AMD EPYC)."]}}